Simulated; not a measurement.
{"material": "amorphous SiO₂/largely crystalline HfO₂ with an oxide layer of 50% Ce and 50% Y", "family": "dipole layers between amorphous silica and largely crystalline hafnia", "design": {"dopant": "Y", "codopant": "Ce", "share": 50}, "added_cations_1e14_per_cm2": {"Ce": 3.63, "Y": 3.63}, "method": "Learned potentials made this structure. NEP89 quenched the two films, and PET-MAD relaxed them, and then, with every mass set to 25 u, melted the middle of the stack at 5000 K, held it at 3200 K for 4.5 ps, cooled it to 1400 K in 9 ps and then to 100 K, and relaxed it. r²SCAN at 500 eV (PAW, Γ point, dipole correction) then relaxed it for up to 12 steps, towards 0.12 eV/Å. Atoms tagged 0 stayed where the potentials put them, and those tagged 2 moved as one body. The undoped stacks' and crystalline oxides' values were calculated beforehand in the DFT code, with the same PAW files. A threshold shift is the vacuum step of a blank, which is the same stack with a layer of HfO₂, less this stack's.", "check_against_measurements": "This method missed its check: for six elements, differences between mean shifts were 0.32 V off, where 0.25 was allowed and predicting no change gives 0.44. That supports a large change's direction, and not its size. The other quantities are unchecked. No measured shift was compared for Ce. Measured with Y alone, in other stacks: −0.14 V for 0.1 nm of its oxide, and −0.22 V for 0.7 nm (Zheng et al., IEEE Transactions on Electron Devices, 2022).", "limits": "There is no silicon channel, gate metal or fixed charge, and the layer was put at the interface by hand. The potentials have no explicit long-range electrostatics. PET-MAD's energies favour large dipoles more than r²SCAN's do, so it probably exaggerates differences between layers. The slab's free faces can set its gap. The melt's height is fixed by an assumed volume for each oxide, which the added thickness mostly repeats.", "note": "This is one small glass. Its step scatters from glass to glass by 0.6 to 1.2 V, depending on the layer, so only the mean of many is a prediction. A state's shares are as the DFT code divides it among the atoms, and another division would give other shares.", "zero_of_the_shifts": "The blank only adds HfO₂ to HfO₂, which should shift nothing, yet its vacuum step lies 0.26 ± 0.05 V from that of the stack with no layer, for an unknown cause. So the zero of these shifts is unsure by about that much, and those from the blank were mostly more negative than the measured ones.", "threshold_shift_of_all_cells_V": {"mean": -0.413, "standard_error": 0.062, "cells": 125, "mean_from_the_stack_with_no_layer": -0.145}, "r2SCAN": {"vacuum_step_hafnia_less_silica_eV": -1.38, "slab_gap_eV": 1.359, "highest_filled_state_shares": {"Si": 0.01, "O": 0.93, "Hf": 0.02, "Ce": 0.04, "Y": 0.0}, "lowest_empty_state_shares": {"Si": 0.0, "O": 0.04, "Hf": 0.0, "Ce": 0.95, "Y": 0.0}, "threshold_shift_V": -0.925, "largest_force_left_eV_per_angstrom": 0.065, "dopants": {"Ce": {"effective_coordination_number": 5.29, "oxygen_bond_angstrom": 2.238, "share_of_its_oxygens_on_Si": 0.2, "share_of_its_oxygens_on_Hf": 0.7}, "Y": {"effective_coordination_number": 5.35, "oxygen_bond_angstrom": 2.254, "share_of_its_oxygens_on_Si": 0.52, "share_of_its_oxygens_on_Hf": 0.43}}, "Si_O_Si_bridges": 42, "oxygens_on_one_Si": 12, "O_O_bonds": 0}, "structure_from_the_learned_potentials": {"cell_angstrom": [10.5, 10.5, 30.0], "elements": "Si O Si Si Si O O Si O O Si O O O O O Si O Si O O O O Si O Si Si O O O O Si O O O Si Si Si O O O Si Si Si Si O Si O O O O O O Si O O Si O O O O O O O O O Si O O Si O O Hf Hf O O O O Hf O Hf O O O O O O O Hf O O O O Hf Hf O O O Hf Hf O O Hf Hf O O O Hf O O O O O O O Hf Hf O Hf O O O O O O O O Hf O Hf O Hf Hf O O Hf O Hf O Hf O Hf Hf O O O Ce Y O O O Ce O O O O Y O Y Ce O Ce O O Y O", "tags": "0001010000011000011101010110001101000011101101101010110000110100111010112122212111221112112122221221222122112211222122111122111212112112212211111111111111111111111111", "positions_angstrom": [[4.517, 4.554, 6.485], [3.075, 4.313, 7.179], [4.161, 9.939, 6.502], [7.61, 3.892, 15.596], [8.043, 7.101, 6.568], [0.37, 7.349, 15.353], [4.951, 3.144, 5.829], [3.866, 0.668, 8.983], [1.1, 3.578, 8.845], [8.564, 9.489, 8.934], [5.426, 1.963, 6.846], [9.174, 9.605, 11.527], [10.34, 1.344, 12.384], [9.339, 2.092, 8.574], [1.422, 2.11, 6.738], [8.844, 5.83, 5.972], [1.598, 0.598, 7.319], [0.254, 9.558, 13.721], [6.965, 3.577, 12.764], [8.787, 5.266, 18.724], [9.036, 8.365, 6.63], [5.326, 6.986, 12.349], [6.899, 2.22, 7.411], [2.53, 3.934, 12.906], [2.257, 0.732, 8.797], [6.508, 6.396, 11.324], [8.002, 9.095, 10.475], [7.51, 6.721, 8.066], [4.508, 1.939, 8.2], [8.569, 0.456, 6.677], [7.352, 10.293, 16.334], [3.989, 6.732, 13.438], [5.689, 4.797, 7.592], [3.263, 3.069, 11.692], [2.621, 10.382, 6.283], [6.006, 6.187, 8.364], [9.541, 4.578, 6.687], [8.461, 1.982, 7.192], [3.495, 5.563, 17.702], [5.734, 6.076, 9.935], [3.393, 8.259, 13.385], [9.264, 9.726, 7.466], [4.341, 1.866, 11.89], [7.536, 9.674, 14.83], [1.624, 3.633, 7.292], [5.623, 2.651, 18.946], [9.65, 10.444, 12.82], [5.227, 0.574, 6.031], [7.0, 4.993, 11.955], [0.638, 4.596, 6.428], [8.541, 3.116, 12.887], [5.017, 7.252, 7.644], [8.477, 0.235, 13.93], [10.197, 8.764, 15.059], [9.304, 4.631, 8.321], [4.519, 5.859, 5.494], [5.155, 7.275, 6.017], [0.322, 10.137, 7.511], [4.468, 0.842, 15.602], [10.418, 9.624, 16.412], [6.736, 7.377, 5.633], [7.247, 7.453, 17.136], [4.384, 8.617, 5.596], [4.37, 9.854, 8.142], [3.058, 5.502, 12.826], [9.798, 3.492, 10.763], [10.047, 2.95, 12.262], [8.979, 3.137, 6.17], [7.686, 7.485, 10.968], [10.008, 3.449, 9.206], [4.295, 0.843, 10.542], [3.064, 3.156, 14.198], [3.707, 2.993, 22.985], [1.94, 6.683, 20.405], [8.951, 1.582, 22.5], [3.71, 1.62, 24.46], [1.96, 4.11, 22.683], [0.358, 3.094, 17.071], [0.209, 2.996, 22.981], [7.27, 2.709, 20.888], [5.428, 1.207, 20.385], [5.15, 7.887, 18.69], [5.456, 1.582, 22.499], [3.705, 6.88, 24.431], [1.8, 0.17, 18.68], [6.215, 9.311, 14.056], [0.222, 0.217, 20.695], [1.962, 9.367, 22.671], [5.389, 6.699, 20.385], [3.694, 7.984, 20.822], [7.208, 4.441, 24.504], [1.378, 1.257, 15.524], [3.704, 4.438, 24.506], [0.211, 8.25, 22.952], [5.456, 5.588, 24.069], [8.956, 4.108, 22.689], [9.242, 7.946, 18.781], [3.714, 9.676, 24.49], [8.961, 0.326, 24.077], [0.269, 9.349, 19.214], [5.456, 4.108, 22.694], [0.21, 4.441, 24.498], [7.211, 8.247, 22.956], [3.89, 3.937, 19.017], [0.207, 6.88, 24.423], [5.453, 6.835, 22.477], [3.665, 0.195, 20.372], [8.954, 6.621, 20.372], [5.465, 9.365, 22.674], [1.96, 6.84, 22.473], [1.98, 3.169, 19.101], [0.254, 5.482, 20.488], [7.205, 1.622, 24.461], [0.212, 9.678, 24.49], [0.21, 1.622, 24.451], [8.953, 1.342, 20.375], [3.712, 8.248, 22.953], [7.205, 6.881, 24.432], [7.242, 4.029, 19.304], [5.611, 5.231, 18.959], [9.214, 0.111, 18.628], [3.216, 8.975, 16.701], [8.952, 6.837, 22.474], [7.214, 9.677, 24.495], [3.798, 2.697, 20.81], [1.748, 4.941, 15.524], [7.197, 0.197, 20.319], [1.959, 5.588, 24.062], [0.212, 8.032, 20.855], [7.205, 2.994, 22.987], [0.13, 2.736, 20.773], [2.206, 3.071, 15.983], [8.958, 5.588, 24.064], [1.902, 8.013, 18.845], [7.276, 5.441, 20.753], [5.463, 0.326, 24.078], [1.964, 1.584, 22.498], [0.094, 4.042, 18.947], [8.96, 9.365, 22.672], [1.963, 0.326, 24.076], [6.639, 4.19, 16.898], [1.953, 1.474, 20.342], [3.564, 9.328, 18.689], [7.168, 7.937, 20.653], [3.824, 2.976, 17.146], [5.305, 0.074, 18.412], [9.855, 1.284, 16.655], [5.125, 9.403, 12.266], [3.534, 5.456, 20.406], [4.398, 6.402, 14.969], [5.858, 2.54, 12.106], [2.186, 6.656, 16.506], [8.607, 8.4, 14.919], [6.605, 9.786, 10.766], [6.546, 3.797, 14.325], [8.071, 2.361, 15.894], [2.852, 10.19, 14.835], [0.68, 5.745, 17.889], [5.512, 6.202, 16.871], [5.716, 1.696, 16.744], [0.874, 3.75, 12.788], [7.202, 9.126, 18.503], [8.691, 5.025, 15.445], [8.885, 2.718, 18.828], [9.256, 6.509, 16.832], [4.01, 0.698, 12.97]]}, "structure_after_r2SCAN": {"cell_angstrom": [10.5, 10.5, 30.0], "elements": "Si O Si Si Si O O Si O O Si O O O O O Si O Si O O O O Si O Si Si O O O O Si O O O Si Si Si O O O Si Si Si Si O Si O O O O O O Si O O Si O O O O O O O O O Si O O Si O O Hf Hf O O O O Hf O Hf O O O O O O O Hf O O O O Hf Hf O O O Hf Hf O O Hf Hf O O O Hf O O O O O O O Hf Hf O Hf O O O O O O O O Hf O Hf O Hf Hf O O Hf O Hf O Hf O Hf Hf O O O Ce Y O O O Ce O O O O Y O Y Ce O Ce O O Y O", "tags": "0001010000011000011101010110001101000011101101101010110000110100111010112122212111221112112122221221222122112211222122111122111212112112212211111111111111111111111111", "positions_angstrom": [[4.517, 4.554, 6.485], [3.075, 4.313, 7.179], [4.161, 9.939, 6.502], [7.632, 4.06, 15.458], [8.043, 7.101, 6.568], [0.386, 7.406, 15.071], [4.951, 3.144, 5.829], [3.866, 0.668, 8.983], [1.1, 3.578, 8.845], [8.564, 9.489, 8.934], [5.426, 1.963, 6.846], [9.156, 9.681, 11.487], [10.401, 1.445, 12.232], [9.339, 2.092, 8.574], [1.422, 2.11, 6.738], [8.844, 5.83, 5.972], [1.598, 0.598, 7.319], [0.339, 9.677, 13.565], [6.993, 3.624, 12.695], [8.818, 5.466, 18.498], [9.036, 8.365, 6.63], [5.384, 7.064, 12.298], [6.899, 2.22, 7.411], [2.581, 4.018, 12.76], [2.257, 0.732, 8.797], [6.548, 6.442, 11.288], [8.004, 9.114, 10.447], [7.51, 6.721, 8.066], [4.508, 1.939, 8.2], [8.569, 0.456, 6.677], [7.4, 10.486, 16.174], [4.007, 6.807, 13.295], [5.689, 4.797, 7.592], [3.291, 3.128, 11.544], [2.621, 10.382, 6.283], [6.006, 6.187, 8.364], [9.541, 4.578, 6.687], [8.461, 1.982, 7.192], [3.496, 5.787, 17.564], [5.739, 6.091, 9.93], [3.391, 8.322, 13.233], [9.264, 9.726, 7.466], [4.358, 1.934, 11.835], [7.607, 9.845, 14.692], [1.624, 3.633, 7.292], [5.667, 2.829, 18.705], [9.716, 10.561, 12.703], [5.227, 0.574, 6.031], [7.046, 5.038, 11.901], [0.638, 4.596, 6.428], [8.573, 3.17, 12.864], [5.017, 7.252, 7.644], [8.597, 0.412, 13.857], [10.279, 8.86, 14.886], [9.304, 4.631, 8.321], [4.519, 5.859, 5.494], [5.155, 7.275, 6.017], [0.322, 10.137, 7.511], [4.288, 1.029, 15.566], [10.568, 9.671, 16.257], [6.736, 7.377, 5.633], [7.263, 7.639, 16.916], [4.384, 8.617, 5.596], [4.37, 9.854, 8.142], [3.103, 5.582, 12.651], [9.76, 3.605, 10.742], [10.075, 3.046, 12.211], [8.979, 3.137, 6.17], [7.733, 7.511, 10.928], [10.008, 3.449, 9.206], [4.32, 0.849, 10.527], [3.174, 3.24, 14.028], [3.747, 3.215, 22.738], [1.979, 6.877, 20.175], [8.99, 1.804, 22.252], [3.749, 1.843, 24.212], [2.0, 4.333, 22.435], [0.4, 3.182, 16.869], [0.248, 3.219, 22.733], [7.294, 2.903, 20.65], [5.474, 1.407, 20.158], [5.196, 8.064, 18.462], [5.496, 1.805, 22.252], [3.745, 7.103, 24.183], [1.866, 0.356, 18.429], [6.287, 9.511, 13.906], [0.27, 0.418, 20.426], [2.002, 9.59, 22.424], [5.425, 6.899, 20.159], [3.729, 8.214, 20.556], [7.248, 4.664, 24.256], [1.331, 1.398, 15.261], [3.744, 4.661, 24.258], [0.251, 8.473, 22.704], [5.496, 5.811, 23.822], [8.996, 4.33, 22.441], [9.277, 8.136, 18.539], [3.753, 9.899, 24.242], [9.0, 0.549, 23.83], [0.316, 9.531, 18.938], [5.495, 4.331, 22.446], [0.25, 4.663, 24.25], [7.25, 8.47, 22.708], [3.92, 4.138, 18.826], [0.247, 7.103, 24.176], [5.493, 7.058, 22.23], [3.703, 0.402, 20.15], [9.002, 6.82, 20.131], [5.505, 9.588, 22.427], [2.0, 7.063, 22.226], [2.017, 3.36, 18.87], [0.307, 5.686, 20.219], [7.245, 1.845, 24.213], [0.252, 9.901, 24.242], [0.25, 1.844, 24.203], [9.003, 1.549, 20.132], [3.752, 8.471, 22.705], [7.245, 7.103, 24.184], [7.28, 4.231, 19.078], [5.632, 5.415, 18.772], [9.272, 0.317, 18.359], [3.27, 9.05, 16.493], [8.992, 7.06, 22.226], [7.254, 9.9, 24.247], [3.847, 2.899, 20.574], [1.804, 4.998, 15.312], [7.253, 0.404, 20.057], [1.999, 5.811, 23.814], [0.254, 8.242, 20.604], [7.245, 3.217, 22.739], [0.163, 2.943, 20.532], [2.262, 3.171, 15.791], [8.997, 5.811, 23.816], [1.929, 8.185, 18.602], [7.326, 5.647, 20.528], [5.503, 0.549, 23.831], [2.003, 1.807, 22.25], [0.117, 4.217, 18.696], [9.0, 9.588, 22.424], [2.003, 0.549, 23.828], [6.695, 4.417, 16.757], [1.992, 1.659, 20.098], [3.612, 9.489, 18.49], [7.21, 8.153, 20.397], [3.897, 3.228, 16.943], [5.345, 0.248, 18.2], [9.875, 1.41, 16.393], [5.104, 9.487, 12.161], [3.578, 5.663, 20.227], [4.386, 6.494, 14.829], [5.892, 2.575, 12.042], [2.198, 6.785, 16.274], [8.669, 8.569, 14.771], [6.594, 9.791, 10.686], [6.523, 3.871, 14.235], [8.082, 2.533, 15.781], [2.81, 10.274, 14.686], [0.663, 5.891, 17.602], [5.514, 6.414, 16.717], [5.696, 1.883, 16.551], [0.922, 3.831, 12.699], [7.248, 9.322, 18.295], [8.705, 5.179, 15.212], [8.91, 2.92, 18.602], [9.25, 6.686, 16.602], [4.006, 0.777, 12.918]]}, "run_times": ["melt and quench of 2 cells with the learned potential PET-MAD, 64 runs (166 atoms): 2,122 to 6,489 s each on 4 vCPUs (AMD EPYC, Intel Xeon).", "r²SCAN relaxation, 128 runs (166 atoms): 437 to 18,633 s each on 16 vCPUs (AMD EPYC, Intel Xeon).", "HSE06 single point, 4 runs (166 atoms): 492 to 839 s each on 16 vCPUs (AMD EPYC)."]}